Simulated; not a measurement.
{"formula": "ScVO3", "space_group": "Pnma", "property": "Raman spectrum", "method": {"name": "harmonic modes at Γ, from force constants by displacements in r²SCAN+U", "program": "The DFT code, with our own scripts for the modes and their symmetries", "known_error": "In our tests on 11 magnets with a gap, ten of them with a U, half of 62 measured Raman lines were met within 1.2%, and nine in ten within 3.8%."}, "notes": ["Only a few kinds of bond are examined in naming a mode's motion, so it may also stretch others.", "Scattering by magnons is left out.", "The remaining notes are on the crystal's structure and ground state.", "In our tests on oxides, the gap in r²SCAN with a U missed measured ones by 0.5 eV on average, and was about as often too wide as too narrow.", "r²SCAN+U can choose the wrong magnetic order, or give one to a crystal that really has none."], "structure": {"cell": {"a": 5.336, "b": 7.692, "c": 5.035}, "sites": [["Sc", "4c", 0.0662, 0.25, 0.4787], ["V", "4a", 0, 0, 0], ["O", "4c", 0.43, 0.25, 0.6444], ["O", "8d", 0.1946, 0.5746, 0.6868]], "relaxed_in": "r²SCAN+U (U = 1 eV on V)", "starting_structure": "a calculated one from the Materials Project"}, "values": {"lines_allowed_by_symmetry": 24, "strongest_line_cm-1": null, "strongest_line_percent_of_area": null, "strongest_line_efficiency_1e-9_per_cm_per_sr": null, "total_efficiency_1e-9_per_cm_per_sr": null, "lines": [{"frequency_cm-1": 148, "symmetry": "B3g", "kinetic_energy_and_motion": "O 50%, Sc 50%; stretches Sc–O"}, {"frequency_cm-1": 154, "symmetry": "B1g", "kinetic_energy_and_motion": "O 72%, Sc 28%"}, {"frequency_cm-1": 174, "symmetry": "Ag", "kinetic_energy_and_motion": "Sc 77%, O 23%; stretches Sc–O"}, {"frequency_cm-1": 181, "symmetry": "B2g", "kinetic_energy_and_motion": "Sc 84%, O 16%"}, {"frequency_cm-1": 198, "symmetry": "Ag", "kinetic_energy_and_motion": "O 59%, Sc 41%"}, {"frequency_cm-1": 274, "symmetry": "B1g", "kinetic_energy_and_motion": "O 54%, Sc 46%; stretches Sc–O"}, {"frequency_cm-1": 294, "symmetry": "B2g", "kinetic_energy_and_motion": "Sc 78%, O 22%; stretches Sc–O"}, {"frequency_cm-1": 316, "symmetry": "B3g", "kinetic_energy_and_motion": "Sc 50%, O 50%"}, {"frequency_cm-1": 335, "symmetry": "Ag", "kinetic_energy_and_motion": "O 78%, Sc 22%"}, {"frequency_cm-1": 350, "symmetry": "Ag", "kinetic_energy_and_motion": "Sc 53%, O 47%; stretches Sc–O"}, {"frequency_cm-1": 365, "symmetry": "B2g", "kinetic_energy_and_motion": "O 84%, Sc 16%; stretches Sc–O"}, {"frequency_cm-1": 382, "symmetry": "B2g", "kinetic_energy_and_motion": "O 84%, Sc 16%"}, {"frequency_cm-1": 413, "symmetry": "B1g", "kinetic_energy_and_motion": "O 89%; stretches V–O and Sc–O"}, {"frequency_cm-1": 443, "symmetry": "B3g", "kinetic_energy_and_motion": "O 100%; stretches V–O"}, {"frequency_cm-1": 480, "symmetry": "B3g", "kinetic_energy_and_motion": "O 100%; stretches Sc–O"}, {"frequency_cm-1": 489, "symmetry": "Ag", "kinetic_energy_and_motion": "O 94%; stretches Sc–O"}, {"frequency_cm-1": 495, "symmetry": "Ag", "kinetic_energy_and_motion": "O 99%"}, {"frequency_cm-1": 505, "symmetry": "B2g", "kinetic_energy_and_motion": "O 96%; stretches Sc–O"}, {"frequency_cm-1": 543, "symmetry": "B1g", "kinetic_energy_and_motion": "O 100%; stretches V–O"}, {"frequency_cm-1": 573, "symmetry": "Ag", "kinetic_energy_and_motion": "O 99%; stretches V–O"}, {"frequency_cm-1": 597, "symmetry": "B2g", "kinetic_energy_and_motion": "O 98%; stretches Sc–O"}, {"frequency_cm-1": 616, "symmetry": "B1g", "kinetic_energy_and_motion": "O 85%, Sc 15%; stretches V–O"}, {"frequency_cm-1": 676, "symmetry": "B3g", "kinetic_energy_and_motion": "O 100%; stretches V–O"}, {"frequency_cm-1": 685, "symmetry": "B2g", "kinetic_energy_and_motion": "O 100%; stretches V–O"}], "optical_modes_by_where_symmetry_allows_them": {"Raman": "7Ag + 5B1g + 7B2g + 5B3g", "infrared": "9B1u + 7B2u + 9B3u", "neither Raman nor infrared": "8Au"}}, "ground_state": {"method": "r²SCAN+U", "program": "dft", "energy_above_hull_meV_per_atom": 35, "magnetic_order": "antiferromagnetic"}, "notes_on_the_results": {"notes": ["The lines' areas aren't calculated. The DFT code gives a magnet's only in a GGA, and in PBEsol without a U this one has no gap, or almost none.", "A separate calculation of its harmonic spectrum, by frozen waves, found no imaginary mode at its own wavevectors."]}, "run_times": {"this_property": ["r²SCAN+U finite-difference Γ-point phonons with their ground state (20 atoms, 96 k-points, spin-polarised): 27 min on 16 vCPUs (AMD EPYC).", "PBEsol single point (20 atoms, 54 k-points, spin-polarised): 25 s on 4 vCPUs (Intel Xeon).", "Together these used 7.3 vCPU-hours."]}}